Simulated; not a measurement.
{"material": "amorphous Si₈₄Ti₁₀Sc₆ oxynitride with 10% N", "family": "silicate, aluminate and oxynitride glasses", "design": {"Al": 0, "Mg": 0, "Sr": 0, "La": 0, "Y": 0, "Sc": 6, "Ta": 0, "Ti": 10, "nitrogen": 10}, "nominal_atomic_percent": {"Si": 29.2, "Ti": 3.48, "Sc": 2.09, "O": 58.71, "N": 6.52}, "method": "A learned potential (a NEP fitted to r²SCAN) cooled 16 melts of about 400 atoms from 4042 K at 7 K/ps in LAMMPS. Anions were kept from pairing in the melts, and any percentage of N in the name is of the anions. The densities and neighbours are the potential's, at 300 K, over the 16 that stayed amorphous. The mean coordination counts the anions around a cation, which lie within 2.75 Å of Sc, 2.1 Å of Si and 2.55 Å of Ti, or 0.1 Å more for nitrogen. The neighbours are counted in the same way. The rest are means over small cells, which the potential quenched faster. r²SCAN in the DFT code relaxed the atoms without spin, in a cell whose volume the potential had set, and HSE06 was run on the result. A gap lies between a cell's highest filled and lowest empty levels at Γ, so tail and defect states count. The formation energy is from the elements' crystals and O₂ and N₂ molecules, with no correction. The quench is many orders of magnitude faster than any real melt's, and the glass has no hydrogen or pores, so a deposited film may be denser or lighter. This composition may crystallise, unmix or lose nitrogen when it is really melted.", "check_against_measurements": {"summary": "This method's density was compared with 56 measurements on bulk silicate, aluminate and oxynitride glasses, of which 23 were new after the potential's last refit. It was 4% low on average and 11% low at worst, in the only glass with Ta, and a change between two glasses was off by 3.7% (root mean square). Only one glass had Ti, and every one with nitrogen also had Mg, Sr, Sc, Y or La. The number density is the same quantity over the known mean mass, so it has the same errors. No deposited film was compared, and nor was any gap, formation energy or coordination number.", "properties": {"density": {"bar": "met", "least_change_taken_as_resolved": "8%"}, "number density": {"bar": "met", "least_change_taken_as_resolved": "8%"}}}, "density_g_per_cm3": {"mean": 2.43, "standard_error": 0.008}, "atoms_per_nm3": {"mean": 69.331, "standard_error": 0.238}, "mean_coordination": {"mean": 4.103, "standard_error": 0.006}, "formation_energy_ev_per_atom": {"mean": -2.739, "standard_error": 0.007}, "r2scan_gap_ev": {"mean": 2.587, "standard_error": 0.185}, "hse06_gap_ev": {"mean": 3.74, "standard_error": 0.209}, "each_glass_density_g_per_cm3": [2.47, 2.484, 2.402, 2.416, 2.438, 2.393, 2.393, 2.395, 2.455, 2.482, 2.394, 2.47, 2.444, 2.407, 2.412, 2.425], "neighbours": {"Sc": {"O": {"number": 4.409, "distance_angstrom": 2.145}, "N": {"number": 0.689, "distance_angstrom": 2.24}}, "Si": {"O": {"number": 3.464, "distance_angstrom": 1.628}, "N": {"number": 0.534, "distance_angstrom": 1.728}}, "Ti": {"O": {"number": 3.601, "distance_angstrom": 1.891}, "N": {"number": 0.789, "distance_angstrom": 1.97}}}, "small_cells": {"asked": 6, "relaxed": 6, "with_hse06": 6, "whose_relaxation_ended_early": 0, "with_crystalline_order": 0}, "run_times": ["a learned potential's quench at 7 K/ps in LAMMPS, 4 melts to a run, 4 runs (400 atoms): 3,967 to 5,258 s each on 4 vCPUs (AMD EPYC).", "a learned potential's quench of 6 small cells in LAMMPS (78 atoms): 327 s on 4 vCPUs (AMD EPYC).", "r²SCAN relaxation, 6 runs (78 to 83 atoms): 53 to 210 s each on 16 vCPUs (AMD EPYC, Intel Xeon).", "r²SCAN single point, 6 runs (78 to 83 atoms): 10 to 21 s each on 16 vCPUs (AMD EPYC, Intel Xeon).", "HSE06 single point, 6 runs (78 to 83 atoms): 20 to 40 s each on 16 vCPUs (AMD EPYC, Intel Xeon)."]}